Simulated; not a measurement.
{"series": "Monolayers of SnS's type, with Ge and Te above, Sn and X below", "what_changes": "the element X", "about": "These values are gathered from the members' own records, and the series may have further members that aren't given here. A pair of members is compared in the methods that have both. The methods disagree on it if two put it in opposite orders, each by more than any stated margin, and it's otherwise too close to tell if one is within that margin. Signs are counted likewise. A percentage is null where the mean size is within the margin. Agreement between methods doesn't show that they're right.", "quantities": [{"quantity": "the size of the polarisation along x, in pC/m"}, {"quantity": "the barrier to uniform reversal with the lattice held, in meV per cell", "methods_and_checks": ["Plane-wave PAW DFT in VASP, for free-standing layers with static nuclei, each in its method's own structure. Any values in HSE06 or the RPA are instead single points on the r²SCAN+rVV10 structures. Each layer's type of structure is assumed, and it may never have been made in that form. The layer has two puckered planes, in a rectangular cell of 4 atoms. Its polar shift is the metals' along x (armchair), against the chalcogens that they face across the layer. The barrier is the top of the path over the polar form, with that form's lattice held. A free lattice could instead turn its polar axis by way of the form with the shift along the diagonal, which lies far lower. Polarisations, energies and gaps weren't checked against measurements. r²SCAN+rVV10's polar displacements are 21% off those measured in bulk crystals."], "members": [{"member": "SnGeSeTe (Ge and Te above, Sn and Se below)", "note": "In PBEsol its energies are single points with 20×20 k-points, which is finer than in most cases. Its own record lists a doubt.", "r²SCAN+rVV10": 85.46, "r²SCAN": 142.23, "HSE06": 83.2}, {"member": "SnGeTe₂ (Ge and Te above, Sn and Te below)", "note": "In r²SCAN another form lies lower. In r²SCAN+rVV10, r²SCAN, PBEsol and LDA its energies are single points with 20×20 k-points, which is finer than in most cases.", "r²SCAN+rVV10": 90.76, "r²SCAN": 144.37, "PBEsol": 13.47, "LDA": 11.51, "HSE06": 90.92}]}, {"quantity": "the energy with no polar shift over the polar form's, on that form's lattice, in meV per cell"}, {"quantity": "the polar shift along x, in Å"}, {"quantity": "the gap, in eV", "methods_and_checks": ["Plane-wave PAW DFT in VASP, for free-standing layers with static nuclei, each in its method's own structure. Any values in HSE06 or the RPA are instead single points on the r²SCAN+rVV10 structures. Each layer's type of structure is assumed, and it may never have been made in that form. The layer has two puckered planes, in a rectangular cell of 4 atoms. Its polar shift is the metals' along x (armchair), against the chalcogens that they face across the layer. The barrier is the top of the path over the polar form, with that form's lattice held. A free lattice could instead turn its polar axis by way of the form with the shift along the diagonal, which lies far lower. Polarisations, energies and gaps weren't checked against measurements. r²SCAN+rVV10's polar displacements are 21% off those measured in bulk crystals."], "members": [{"member": "SnGeSeTe (Ge and Te above, Sn and Se below)", "note": "In PBEsol its energies are single points with 20×20 k-points, which is finer than in most cases. Its own record lists a doubt.", "r²SCAN+rVV10": 0.989, "r²SCAN": 1.108, "PBEsol": 0.551, "PBEsol with spin–orbit coupling": 0.486, "HSE06": 1.205}, {"member": "SnGeTe₂ (Ge and Te above, Sn and Te below)", "note": "In r²SCAN another form lies lower. In r²SCAN+rVV10, r²SCAN, PBEsol and LDA its energies are single points with 20×20 k-points, which is finer than in most cases.", "r²SCAN+rVV10": 0.977, "r²SCAN": 1.068, "PBEsol": 0.678, "PBEsol with spin–orbit coupling": 0.594, "LDA": 0.63, "HSE06": 1.175}], "agreement": {"margin": 0.02, "all methods": {"on_each_member's_sign": {"agree": 2, "disagree": 0}, "on_each_pair's_order": {"agree": 0, "disagree": 1}}, "r²SCAN against r²SCAN+rVV10": {"on_each_member's_sign": {"agree": 2, "disagree": 0}, "on_each_pair's_order": {"agree": 0, "disagree": 0, "too_close_to_tell": 1}, "mean_difference": 0.105, "mean_absolute_difference_as_percent_of_the_mean_size": 10.7, "mean_absolute_difference_in_changes_between_members_as_percent_of_their_mean_size": null}, "PBEsol against r²SCAN+rVV10": {"on_each_member's_sign": {"agree": 2, "disagree": 0}, "on_each_pair's_order": {"agree": 0, "disagree": 0, "too_close_to_tell": 1}, "mean_difference": -0.368, "mean_absolute_difference_as_percent_of_the_mean_size": 37.5, "mean_absolute_difference_in_changes_between_members_as_percent_of_their_mean_size": null}, "PBEsol with spin–orbit coupling against r²SCAN+rVV10": {"on_each_member's_sign": {"agree": 2, "disagree": 0}, "on_each_pair's_order": {"agree": 0, "disagree": 0, "too_close_to_tell": 1}, "mean_difference": -0.443, "mean_absolute_difference_as_percent_of_the_mean_size": 45.1, "mean_absolute_difference_in_changes_between_members_as_percent_of_their_mean_size": null}, "HSE06 against r²SCAN+rVV10": {"on_each_member's_sign": {"agree": 2, "disagree": 0}, "on_each_pair's_order": {"agree": 0, "disagree": 0, "too_close_to_tell": 1}, "mean_difference": 0.207, "mean_absolute_difference_as_percent_of_the_mean_size": 21.1, "mean_absolute_difference_in_changes_between_members_as_percent_of_their_mean_size": null}}}]}